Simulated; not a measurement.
{"formula": "Sc3PN", "space_group": "Cmcm", "property": "surface energy and work function", "of": {"face": "(1 0 0)", "termination": "Sc3PN, with Sc3PN at 1.73 Å beneath it as cut"}, "method": {"name": "r²SCAN on a slab", "program": "dft", "known_error": "In our r²SCAN tests on four faces of Fe and Ni, work functions were 0.25 to 1.0 eV too low, and Fe's mean surface energy matched measurement; other magnets' are untested."}, "notes": ["The slab was started in the crystal's magnetic order, and no other was tried at the face.", "The surface stress is rough: in our test on one face of a metal, it went from 0.8 to 1.9 N/m with the mesh and the thickness.", "The cut breaks 35.1 Sc–Sc (3.15 to 3.46 Å), 13.2 Sc–P (2.66 to 2.75 Å) and 8.8 Sc–N (2.27 Å) bonds per nm², for the two new faces together.", "The slab is bare and stoichiometric. A learned potential (PET-OMat) chose its cut and starting positions, from which r²SCAN relaxed it. A reconstruction may have been missed, and no other thickness was tried."], "caution": "The crystal's structure or ground state is in some doubt; see the notes after the results.", "structure": {"cell": {"a": 3.464, "b": 10.921, "c": 8.338}, "sites": [["Sc", "4c", 0, 0.0616, 0.25], ["Sc", "8f", 0, 0.3715, 0.0528], ["P", "4c", 0, 0.7466, 0.25], ["N", "4a", 0, 0, 0]], "relaxed_in": "r²SCAN", "starting_structure": "a calculated one, made by putting other elements into a structure from the Materials Project or the Crystallography Open Database and relaxing it with the learned potential PET-OMat", "slab": {"atoms": 60, "thickness_A": 10.4, "surface_cell": {"a": 8.34, "b": 10.92, "gamma": 90.0}}}, "values": {"surface_energy_J_per_m2": 1.66, "work_function_eV": 2.98, "tensile_surface_stress_averaged_over_directions_N_per_m": 0.8, "outer_atoms_move_out_from_slab_middle_A": {"Sc": {"least": -0.07, "greatest": 0.06}, "P": 0.0, "N": -0.35}}, "ground_state": {"method": "r²SCAN", "program": "dft", "energy_above_hull_meV_per_atom": 49, "magnetic_order": "ferromagnetic", "kind_of_order_is_decided_in_this_method": false}, "notes_on_the_results": {"notes": ["The remaining notes are on the crystal's structure and ground state.", "The magnetic order is undecided, since the lowest states are too close to rank with confidence. DFT often gives a metal weak moments that the real one lacks, so this one's may not be real."]}, "run_times": {"this_property": ["The learned potential PET-OMat, first guess at the structure, which DFT may not use (10 atoms): 10 s on 4 vCPUs (AMD EPYC).", "The learned potential PET-OMat, screening and relaxations of candidate slabs, 3 runs (at most 96 atoms): from 25 s (1 face) to 2.1 min (14 faces) on 16 vCPUs, summing to 3.1 min.", "r²SCAN relaxation in a fixed cell, 4 runs (spin-polarised, cell with vacuum): from 71 s (50 atoms, 25 k-points, 5 steps) to 5.2 min (40 atoms, 44 k-points, 6 steps) on 16 vCPUs, summing to 12 min.", "r²SCAN single point, 8 runs (spin-polarised): from 48 s (10 atoms, 1,456 k-points) to 5.6 min (20 atoms, 256 k-points, cell with vacuum) on 16 vCPUs, summing to 21 min.", "Together these used 9.6 vCPU-hours.", "These runs were for 4 cuts of its faces together."]}}